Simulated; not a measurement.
{"material": "amorphous Sc₂O₃ on Si₃Ge", "family": "amorphous insulators on silicon, germanium and other cubic channels", "design": {"channel": "Si3Ge", "host": "Sc", "guest": null, "share": 0.4, "nitrogen": 0}, "what": "one periodic stack of partly crystallised Sc₂O₃ and Si₃Ge(001), with two interfaces", "formula": "Sc48Ge24O88Si64", "method": "A stack is periodic, with two abrupt interfaces on Si₃Ge(001), and has no native oxide, interlayer, hydrogen or fixed charge. The insulator has just enough extra anions to take the electrons of the faces' cut bonds. The channel is an unstrained, ordered cell of eight atoms, and not a random alloy. The insulator was melted and quenched between the faces by the learned potential PET-MAD, with every mass set to 25 u, under restraints that keep the channel whole, its back bonds free of anions, the anions apart and the film unpolarised. Then r²SCAN relaxed it for up to about eight steps at one k-point, with the channel's inner planes held, and lined up the two sides by the potentials at their atoms. The insulator's edges are medians over 6 cells of the glass alone, which PET-MAD quenched and r²SCAN relaxed. They are from PBE0 with 1/ε∞ of exact exchange, in one snapshot of PET-MAD's zero-point and 300 K vibrations. The channel's edges are HSE06's at r²SCAN's lattice, with the valence edge raised as spin–orbit coupling raises r²SCAN's. The code is our DFT code, but for the channel's lattice and spin–orbit shift and the glass's ε∞, which are VASP's.", "check_against_measurements": {"summary": "This method failed its check, against internal photoemission from one group on 12 channels and photoemission from seven groups on silicon. Between channels, a change in the insulator's conduction edge over the channel's valence edge was 0.68 eV off (root mean square), where 0.5 was allowed and predicting no change gives 0.70. A change of insulator was 0.69 eV off for electrons, against 0.64, and 0.87 for holes, against 0.92. Without silica, both were about twice as far off as predicting no change. Against internal photoemission, the conduction edges of insulators other than silica lay 0.5 eV too low on silicon, on average, and 0.5 eV too high on germanium. Barriers for holes were 0.7 eV too high on average, and Al₂O₃'s and HfO₂'s on silicon 0.9 to 2.3 eV too high. Nine of the alloy channels weren't compared, SiGe among them. The channel's gap, which the barrier for electrons subtracts, is unchecked, as are the density, the permittivity and the bonds.", "properties": {}}, "caveats": ["The potential feels no long-range field, and it sets where the ions near the interface end up, and so the interface's dipole. Melting eight pairs again in r²SCAN moved their mean barriers by up to 0.7 eV, and the standard errors leave that out.", "A stack has a gap if r²SCAN gives it over 0.3 eV at its one k-point. The others are averaged in, and the mean is unsound if they are the majority.", "By our own rule, a cell is partly crystallised if its cations' strongest Bragg peak is over half a perfect crystal's. Glassy ones have 0.15 to 0.4 of it, and some lie between.", "The hybrid's gaps of these glasses can miss those of real films by about 2 eV either way. Silica's is 9.9 eV against a measured 8.9 (Afanas'ev and Stesmans, 2000)."], "against_photoemission": "This very pair wasn't compared. In the check's Sc₂O₃ on Si, the insulator's conduction edge over the channel's valence edge is 0.33 eV below one group's measured value, and the barrier for holes is 0.51 eV above what follows from that group's gap of the insulator. This design may miss by another amount.", "this_stack": {"electron_barrier_ev": 1.674, "hole_barrier_ev": 3.188, "r2scan_gap_at_one_k_point_ev": 1.114}, "mean_of_all_stacks": {"electron_barrier_ev": 1.84, "hole_barrier_ev": 3.022, "percent_with_a_gap": 90.0}, "partly_crystallised": true, "strongest_bragg_peak_of_the_cations": 0.563, "mean_atom_of_the_channel_faces": {"bonds_to_insulator_anions": 2.0, "bonds_to_insulator_cations": 0.0, "bonds_along_the_face": 0.0, "share_with_under_four_bonds": 0.0}, "largest_force_left_ev_angstrom": 0.045, "quench_ps": 14.1, "structure_from_learned_potential": {"lattice_angstrom": [[10.99, 0.0, 0.0], [0.0, 10.99, 0.0], [0.0, 0.0, 30.981]], "sites_fractional": [["Si", 0.0135, 0.0315, 0.4482], ["Si", 0.2408, 0.2112, 0.4482], ["Si", 0.9636, 0.4772, 0.4453], ["Si", 0.2818, 0.7712, 0.4439], ["Si", 0.4796, 0.9779, 0.4427], ["Si", 0.7682, 0.2669, 0.4469], ["Si", 0.5393, 0.4988, 0.4514], ["Si", 0.7246, 0.7261, 0.4479], ["Ge", 0.1227, 0.3653, 0.4068], ["Si", 0.3702, 0.1152, 0.3981], ["Ge", 0.1195, 0.8737, 0.405], ["Si", 0.386, 0.6152, 0.4056], ["Ge", 0.6262, 0.3663, 0.3994], ["Si", 0.8818, 0.1336, 0.4004], ["Ge", 0.6226, 0.8664, 0.4004], ["Si", 0.8684, 0.6239, 0.4011], ["Si", 0.0025, 0.2532, 0.355], ["Ge", 0.2435, 0.9934, 0.3542], ["Si", 0.9977, 0.7477, 0.3574], ["Ge", 0.2493, 0.4978, 0.3593], ["Si", 0.4959, 0.2447, 0.3554], ["Ge", 0.7513, 0.0017, 0.3568], ["Si", 0.4966, 0.7428, 0.3557], ["Ge", 0.7483, 0.4994, 0.3542], ["Si", 0.1236, 0.1264, 0.3104], ["Si", 0.3764, 0.3736, 0.3104], ["Si", 0.1236, 0.6264, 0.3104], ["Si", 0.3764, 0.8736, 0.3104], ["Si", 0.6236, 0.1264, 0.3104], ["Si", 0.8764, 0.3736, 0.3104], ["Si", 0.6236, 0.6264, 0.3104], ["Si", 0.8764, 0.8736, 0.3104], ["Si", 0.9986, 0.0014, 0.267], ["Si", 0.2514, 0.2486, 0.267], ["Si", 0.9986, 0.5014, 0.267], ["Si", 0.2514, 0.7486, 0.267], ["Si", 0.4986, 0.0014, 0.267], ["Si", 0.7514, 0.2486, 0.267], ["Si", 0.4986, 0.5014, 0.267], ["Si", 0.7514, 0.7486, 0.267], ["Ge", 0.1236, 0.3736, 0.2227], ["Si", 0.3764, 0.1264, 0.2227], ["Ge", 0.1236, 0.8736, 0.2227], ["Si", 0.3764, 0.6264, 0.2227], ["Ge", 0.6236, 0.3736, 0.2227], ["Si", 0.8764, 0.1264, 0.2227], ["Ge", 0.6236, 0.8736, 0.2227], ["Si", 0.8764, 0.6264, 0.2227], ["Si", 0.9986, 0.2486, 0.1774], ["Ge", 0.2514, 0.0014, 0.1774], ["Si", 0.9986, 0.7486, 0.1774], ["Ge", 0.2514, 0.5014, 0.1774], ["Si", 0.4986, 0.2486, 0.1774], ["Ge", 0.7514, 0.0014, 0.1774], ["Si", 0.4986, 0.7486, 0.1774], ["Ge", 0.7514, 0.5014, 0.1774], ["Si", 0.1236, 0.1264, 0.133], ["Si", 0.3764, 0.3736, 0.133], ["Si", 0.1236, 0.6264, 0.133], ["Si", 0.3764, 0.8736, 0.133], ["Si", 0.6236, 0.1264, 0.133], ["Si", 0.8764, 0.3736, 0.133], ["Si", 0.6236, 0.6264, 0.133], ["Si", 0.8764, 0.8736, 0.133], ["Si", 0.9969, 0.0073, 0.0901], ["Si", 0.2495, 0.2511, 0.0879], ["Si", 0.0003, 0.5053, 0.0884], ["Si", 0.2508, 0.7463, 0.0887], ["Si", 0.5018, 0.0038, 0.0886], ["Si", 0.7474, 0.25, 0.0887], ["Si", 0.4984, 0.5029, 0.0869], ["Si", 0.7505, 0.749, 0.0882], ["Ge", 0.1244, 0.3801, 0.0428], ["Si", 0.3864, 0.1368, 0.0442], ["Ge", 0.1212, 0.8777, 0.0479], ["Si", 0.3739, 0.6278, 0.0408], ["Ge", 0.6194, 0.3688, 0.0418], ["Si", 0.8787, 0.1344, 0.0445], ["Ge", 0.6257, 0.8762, 0.0431], ["Si", 0.8821, 0.634, 0.0429], ["Si", 0.9868, 0.2698, 0.999], ["Ge", 0.2748, 0.9855, 0.0053], ["Si", 0.987, 0.7813, 0.9994], ["Ge", 0.2631, 0.4852, 0.9907], ["Si", 0.4808, 0.2693, 0.9917], ["Ge", 0.7727, 0.993, 0.997], ["Si", 0.4867, 0.7674, 0.9986], ["Ge", 0.7752, 0.4793, 0.0005], ["Sc", 0.1017, 0.6471, 0.5273], ["Sc", 0.3666, 0.8512, 0.7628], ["Sc", 0.8759, 0.933, 0.9036], ["O", 0.9118, 0.1416, 0.6297], ["Sc", 0.7767, 0.2706, 0.6298], ["O", 0.6687, 0.4118, 0.7698], ["O", 0.4952, 0.1707, 0.5696], ["O", 0.1577, 0.5061, 0.5619], ["O", 0.4237, 0.4537, 0.7165], ["O", 0.0624, 0.201, 0.963], ["O", 0.0162, 0.8101, 0.8704], ["O", 0.7252, 0.7942, 0.7026], ["O", 0.6172, 0.2956, 0.6729], ["Sc", 0.6272, 0.137, 0.8977], ["Sc", 0.4912, 0.2905, 0.6204], ["Sc", 0.8909, 0.1781, 0.8482], ["Sc", 0.7929, 0.6659, 0.6625], ["O", 0.4373, 0.6298, 0.5652], ["O", 0.367, 0.418, 0.6279], ["O", 0.2512, 0.2864, 0.8907], ["Sc", 0.1394, 0.5501, 0.7881], ["O", 0.7472, 0.5275, 0.8612], ["Sc", 0.8312, 0.9949, 0.6554], ["O", 0.514, 0.2177, 0.8461], ["Sc", 0.8795, 0.734, 0.753], ["O", 0.8688, 0.8306, 0.628], ["O", 0.1972, 0.528, 0.7226], ["O", 0.6297, 0.6157, 0.4608], ["Sc", 0.5602, 0.0027, 0.5915], ["O", 0.6559, 0.7396, 0.6098], ["O", 0.2998, 0.7699, 0.8904], ["O", 0.621, 0.5731, 0.6628], ["O", 0.747, 0.825, 0.7925], ["O", 0.7124, 0.2143, 0.4932], ["Sc", 0.1051, 0.9577, 0.8293], ["Sc", 0.742, 0.9971, 0.499], ["Sc", 0.0892, 0.8936, 0.7085], ["O", 0.335, 0.2383, 0.4868], ["O", 0.1743, 0.2169, 0.7166], ["O", 0.3072, 0.6797, 0.7811], ["O", 0.731, 0.0325, 0.7195], ["O", 0.1299, 0.1174, 0.463], ["Sc", 0.377, 0.6458, 0.8453], ["O", 0.3736, 0.704, 0.6554], ["O", 0.3181, 0.1996, 0.7891], ["O", 0.0745, 0.7323, 0.963], ["O", 0.555, 0.708, 0.9586], ["O", 0.2754, 0.9208, 0.7069], ["Sc", 0.0401, 0.7477, 0.6204], ["O", 0.2204, 0.7465, 0.579], ["O", 0.5034, 0.9008, 0.8041], ["O", 0.5407, 0.4123, 0.4945], ["O", 0.7099, 0.9491, 0.5572], ["Sc", 0.847, 0.377, 0.7493], ["Sc", 0.5923, 0.571, 0.5924], ["O", 0.8531, 0.3834, 0.4659], ["O", 0.8787, 0.3559, 0.5789], ["O", 0.7424, 0.2817, 0.876], ["O", 0.0023, 0.7317, 0.7003], ["O", 0.4028, 0.913, 0.5787], ["O", 0.105, 0.3616, 0.6522], ["O", 0.5434, 0.2051, 0.9512], ["O", 0.9824, 0.5556, 0.8938], ["O", 0.9213, 0.0028, 0.4871], ["Sc", 0.7897, 0.7674, 0.5625], ["O", 0.5487, 0.044, 0.4833], ["O", 0.7323, 0.583, 0.5507], ["O", 0.6345, 0.3782, 0.5885], ["O", 0.0058, 0.0518, 0.8831], ["Sc", 0.7556, 0.41, 0.5376], ["Sc", 0.3192, 0.1005, 0.7294], ["Sc", 0.5743, 0.1079, 0.6893], ["Sc", 0.2787, 0.3585, 0.6835], ["O", 0.1383, 0.5965, 0.6418], ["O", 0.9738, 0.0407, 0.7028], ["Sc", 0.4072, 0.0569, 0.8258], ["O", 0.7351, 0.5175, 0.947], ["Sc", 0.6511, 0.6468, 0.9081], ["O", 0.9889, 0.312, 0.8778], ["O", 0.8675, 0.3144, 0.6878], ["O", 0.0098, 0.5496, 0.4863], ["O", 0.9921, 0.891, 0.7699], ["Sc", 0.3084, 0.873, 0.6366], ["O", 0.3954, 0.1982, 0.6758], ["O", 0.5137, 0.9892, 0.8835], ["O", 0.9188, 0.5652, 0.6345], ["O", 0.1917, 0.3912, 0.8167], ["O", 0.2624, 0.0281, 0.8686], ["O", 0.3796, 0.3713, 0.9799], ["O", 0.8906, 0.8802, 0.9772], ["Sc", 0.1516, 0.1427, 0.9109], ["O", 0.0368, 0.114, 0.8029], ["O", 0.6787, 0.0998, 0.6328], ["Sc", 0.6316, 0.3913, 0.8329], ["Sc", 0.0273, 0.5371, 0.6924], ["O", 0.5066, 0.9426, 0.6542], ["Sc", 0.6005, 0.4451, 0.7094], ["O", 0.7656, 0.0253, 0.8591], ["Sc", 0.2858, 0.5785, 0.6046], ["O", 0.39, 0.8743, 0.9815], ["Sc", 0.138, 0.6905, 0.9053], ["O", 0.4954, 0.7555, 0.7286], ["Sc", 0.8866, 0.0477, 0.7601], ["Sc", 0.3609, 0.7779, 0.5405], ["O", 0.2564, 0.9691, 0.7894], ["Sc", 0.3581, 0.3204, 0.8395], ["O", 0.2091, 0.5224, 0.9386], ["Sc", 0.1344, 0.4279, 0.8832], ["O", 0.9687, 0.725, 0.5594], ["O", 0.756, 0.8037, 0.4913], ["O", 0.7695, 0.7787, 0.8891], ["O", 0.242, 0.0251, 0.9513], ["O", 0.5407, 0.7149, 0.8636], ["Sc", 0.3598, 0.9245, 0.9125], ["O", 0.3863, 0.8717, 0.464], ["O", 0.8877, 0.3667, 0.9767], ["Sc", 0.0274, 0.4505, 0.6015], ["O", 0.4856, 0.0337, 0.7402], ["Sc", 0.5526, 0.7652, 0.6655], ["Sc", 0.5043, 0.2257, 0.5081], ["Sc", 0.6381, 0.869, 0.848], ["Sc", 0.1283, 0.2594, 0.779], ["Sc", 0.0153, 0.2133, 0.6756], ["O", 0.9731, 0.6346, 0.7964], ["O", 0.1285, 0.8928, 0.6437], ["O", 0.2368, 0.723, 0.4909], ["Sc", 0.3556, 0.6175, 0.7176], ["O", 0.0241, 0.4056, 0.7563], ["O", 0.7502, 0.038, 0.9428], ["O", 0.1969, 0.5869, 0.8528], ["O", 0.8403, 0.2171, 0.7847], ["Sc", 0.8494, 0.4202, 0.9037], ["Sc", 0.6296, 0.8885, 0.7486], ["O", 0.4629, 0.4723, 0.8417], ["O", 0.8415, 0.5624, 0.7196], ["Sc", 0.8972, 0.6688, 0.8541]]}, "structure_after_r2scan": {"lattice_angstrom": [[10.99, 0.0, 0.0], [0.0, 10.99, 0.0], [0.0, 0.0, 30.981]], "sites_fractional": [["Si", 0.0143, 0.0326, 0.4467], ["Si", 0.2406, 0.2107, 0.4467], ["Si", 0.9639, 0.4784, 0.4447], ["Si", 0.2816, 0.7714, 0.4437], ["Si", 0.4797, 0.9779, 0.4417], ["Si", 0.7689, 0.2678, 0.4459], ["Si", 0.5394, 0.5001, 0.4502], ["Si", 0.7252, 0.7262, 0.4467], ["Ge", 0.1232, 0.3668, 0.4071], ["Si", 0.3706, 0.1155, 0.3973], ["Ge", 0.1194, 0.873, 0.4053], ["Si", 0.3858, 0.6165, 0.4058], ["Ge", 0.6255, 0.3661, 0.399], ["Si", 0.883, 0.1347, 0.3997], ["Ge", 0.6231, 0.8669, 0.3999], ["Si", 0.87, 0.6246, 0.4009], ["Si", 0.0039, 0.2546, 0.3546], ["Ge", 0.2433, 0.9929, 0.3539], ["Si", 0.9982, 0.7479, 0.3568], ["Ge", 0.2499, 0.4988, 0.3589], ["Si", 0.4958, 0.2446, 0.3548], ["Ge", 0.7525, 0.0026, 0.3564], ["Si", 0.4966, 0.7427, 0.3553], ["Ge", 0.7492, 0.4999, 0.3539], ["Si", 0.1236, 0.1264, 0.3104], ["Si", 0.3764, 0.3736, 0.3104], ["Si", 0.1236, 0.6264, 0.3104], ["Si", 0.3764, 0.8736, 0.3104], ["Si", 0.6236, 0.1264, 0.3104], ["Si", 0.8764, 0.3736, 0.3104], ["Si", 0.6236, 0.6264, 0.3104], ["Si", 0.8764, 0.8736, 0.3104], ["Si", 0.9986, 0.0014, 0.267], ["Si", 0.2514, 0.2486, 0.267], ["Si", 0.9986, 0.5014, 0.267], ["Si", 0.2514, 0.7486, 0.267], ["Si", 0.4986, 0.0014, 0.267], ["Si", 0.7514, 0.2486, 0.267], ["Si", 0.4986, 0.5014, 0.267], ["Si", 0.7514, 0.7486, 0.267], ["Ge", 0.1236, 0.3736, 0.2227], ["Si", 0.3764, 0.1264, 0.2227], ["Ge", 0.1236, 0.8736, 0.2227], ["Si", 0.3764, 0.6264, 0.2227], ["Ge", 0.6236, 0.3736, 0.2227], ["Si", 0.8764, 0.1264, 0.2227], ["Ge", 0.6236, 0.8736, 0.2227], ["Si", 0.8764, 0.6264, 0.2227], ["Si", 0.9986, 0.2486, 0.1774], ["Ge", 0.2514, 0.0014, 0.1774], ["Si", 0.9986, 0.7486, 0.1774], ["Ge", 0.2514, 0.5014, 0.1774], ["Si", 0.4986, 0.2486, 0.1774], ["Ge", 0.7514, 0.0014, 0.1774], ["Si", 0.4986, 0.7486, 0.1774], ["Ge", 0.7514, 0.5014, 0.1774], ["Si", 0.1236, 0.1264, 0.133], ["Si", 0.3764, 0.3736, 0.133], ["Si", 0.1236, 0.6264, 0.133], ["Si", 0.3764, 0.8736, 0.133], ["Si", 0.6236, 0.1264, 0.133], ["Si", 0.8764, 0.3736, 0.133], ["Si", 0.6236, 0.6264, 0.133], ["Si", 0.8764, 0.8736, 0.133], ["Si", 0.9978, 0.0064, 0.0903], ["Si", 0.2496, 0.2505, 0.0883], ["Si", 0.0013, 0.5044, 0.0885], ["Si", 0.2507, 0.7457, 0.0889], ["Si", 0.5025, 0.0032, 0.0887], ["Si", 0.7473, 0.2493, 0.0888], ["Si", 0.4988, 0.5017, 0.0871], ["Si", 0.7505, 0.7487, 0.0884], ["Ge", 0.124, 0.3779, 0.0427], ["Si", 0.385, 0.1352, 0.0444], ["Ge", 0.1212, 0.8767, 0.0479], ["Si", 0.3732, 0.6257, 0.041], ["Ge", 0.6197, 0.3684, 0.0415], ["Si", 0.8782, 0.1325, 0.0447], ["Ge", 0.6253, 0.8746, 0.0428], ["Si", 0.8815, 0.6326, 0.0431], ["Si", 0.9847, 0.2684, 0.9994], ["Ge", 0.2741, 0.9842, 0.0061], ["Si", 0.9867, 0.7795, 0.0003], ["Ge", 0.2639, 0.4827, 0.9917], ["Si", 0.4795, 0.2679, 0.9927], ["Ge", 0.7727, 0.9908, 0.9981], ["Si", 0.4852, 0.7655, 0.9993], ["Ge", 0.7747, 0.4797, 0.0011], ["Sc", 0.0997, 0.6481, 0.5271], ["Sc", 0.365, 0.8491, 0.7632], ["Sc", 0.8729, 0.9296, 0.9048], ["O", 0.9091, 0.1414, 0.6309], ["Sc", 0.7731, 0.2686, 0.6302], ["O", 0.6658, 0.4105, 0.7698], ["O", 0.4955, 0.1686, 0.569], ["O", 0.1522, 0.5073, 0.5629], ["O", 0.422, 0.4542, 0.715], ["O", 0.0584, 0.2021, 0.9623], ["O", 0.0148, 0.8063, 0.8705], ["O", 0.7217, 0.7911, 0.7029], ["O", 0.6123, 0.2946, 0.6717], ["Sc", 0.6245, 0.1339, 0.8989], ["Sc", 0.4863, 0.2893, 0.6195], ["Sc", 0.8877, 0.1749, 0.8493], ["Sc", 0.7915, 0.6649, 0.6626], ["O", 0.4341, 0.6297, 0.5656], ["O", 0.3599, 0.4147, 0.6277], ["O", 0.2478, 0.2809, 0.8909], ["Sc", 0.1367, 0.5459, 0.7893], ["O", 0.7442, 0.5245, 0.8617], ["Sc", 0.8283, 0.9932, 0.6566], ["O", 0.5099, 0.2128, 0.8468], ["Sc", 0.8769, 0.7315, 0.7537], ["O", 0.8674, 0.8295, 0.6288], ["O", 0.1956, 0.5232, 0.7238], ["O", 0.6314, 0.6155, 0.46], ["Sc", 0.5596, 0.0007, 0.5909], ["O", 0.654, 0.7404, 0.6097], ["O", 0.2985, 0.765, 0.8908], ["O", 0.621, 0.5708, 0.662], ["O", 0.7459, 0.8295, 0.7921], ["O", 0.7126, 0.2164, 0.4923], ["Sc", 0.1026, 0.9542, 0.8304], ["Sc", 0.7413, 0.9964, 0.4974], ["Sc", 0.0868, 0.8922, 0.7096], ["O", 0.3354, 0.2398, 0.4853], ["O", 0.1715, 0.2142, 0.7174], ["O", 0.3047, 0.6773, 0.7814], ["O", 0.7274, 0.0301, 0.7191], ["O", 0.1308, 0.1173, 0.4626], ["Sc", 0.3748, 0.6425, 0.8456], ["O", 0.372, 0.7024, 0.6552], ["O", 0.3146, 0.196, 0.7898], ["O", 0.0724, 0.7316, 0.963], ["O", 0.5497, 0.7096, 0.9577], ["O", 0.2734, 0.9173, 0.7073], ["Sc", 0.0388, 0.7469, 0.6202], ["O", 0.2171, 0.746, 0.5792], ["O", 0.501, 0.9002, 0.8042], ["O", 0.5422, 0.4133, 0.4935], ["O", 0.7073, 0.9482, 0.5559], ["Sc", 0.8447, 0.3761, 0.7502], ["Sc", 0.5907, 0.5713, 0.5918], ["O", 0.8534, 0.3846, 0.4647], ["O", 0.8723, 0.3563, 0.5799], ["O", 0.7384, 0.2789, 0.8765], ["O", 0.0008, 0.7302, 0.7018], ["O", 0.4013, 0.9109, 0.5794], ["O", 0.0991, 0.3621, 0.6536], ["O", 0.541, 0.2031, 0.9518], ["O", 0.9803, 0.5522, 0.8943], ["O", 0.9202, 0.003, 0.4853], ["Sc", 0.7877, 0.7678, 0.562], ["O", 0.5488, 0.0449, 0.4823], ["O", 0.7311, 0.5826, 0.5507], ["O", 0.6285, 0.3793, 0.5876], ["O", 0.0034, 0.0478, 0.8837], ["Sc", 0.7507, 0.4091, 0.5372], ["Sc", 0.3155, 0.0973, 0.7302], ["Sc", 0.5698, 0.1056, 0.6888], ["Sc", 0.2759, 0.3564, 0.684], ["O", 0.1402, 0.5989, 0.6436], ["O", 0.9697, 0.0385, 0.7038], ["Sc", 0.4033, 0.0538, 0.8272], ["O", 0.7326, 0.5166, 0.9473], ["Sc", 0.6474, 0.6445, 0.9084], ["O", 0.9845, 0.3101, 0.8778], ["O", 0.8611, 0.3121, 0.6888], ["O", 0.0093, 0.5504, 0.4861], ["O", 0.9898, 0.8886, 0.7705], ["Sc", 0.3062, 0.8718, 0.637], ["O", 0.3919, 0.1965, 0.6762], ["O", 0.5111, 0.9851, 0.8839], ["O", 0.9203, 0.5668, 0.6346], ["O", 0.189, 0.3874, 0.8175], ["O", 0.2591, 0.0214, 0.869], ["O", 0.3807, 0.3713, 0.9793], ["O", 0.8899, 0.8784, 0.9777], ["Sc", 0.1497, 0.1375, 0.9119], ["O", 0.0327, 0.1093, 0.8038], ["O", 0.6769, 0.0967, 0.6328], ["Sc", 0.6293, 0.3898, 0.8334], ["Sc", 0.0274, 0.537, 0.6928], ["O", 0.5054, 0.9412, 0.6544], ["Sc", 0.5987, 0.4438, 0.7088], ["O", 0.7633, 0.0227, 0.8602], ["Sc", 0.2832, 0.5772, 0.6045], ["O", 0.3874, 0.8721, 0.9824], ["Sc", 0.136, 0.6861, 0.9061], ["O", 0.492, 0.7528, 0.7284], ["Sc", 0.8819, 0.0432, 0.7613], ["Sc", 0.3577, 0.7776, 0.5408], ["O", 0.2531, 0.9672, 0.7891], ["Sc", 0.3557, 0.3171, 0.8403], ["O", 0.2065, 0.5182, 0.9394], ["Sc", 0.1319, 0.4234, 0.8845], ["O", 0.9667, 0.7266, 0.5593], ["O", 0.7555, 0.803, 0.4906], ["O", 0.7667, 0.776, 0.8893], ["O", 0.2401, 0.0214, 0.9518], ["O", 0.5395, 0.7119, 0.8629], ["Sc", 0.3583, 0.9191, 0.9136], ["O", 0.3849, 0.8732, 0.463], ["O", 0.886, 0.3667, 0.9772], ["Sc", 0.0232, 0.4474, 0.6017], ["O", 0.4821, 0.0298, 0.7396], ["Sc", 0.5503, 0.7632, 0.6653], ["Sc", 0.5043, 0.2257, 0.5069], ["Sc", 0.6355, 0.8674, 0.8483], ["Sc", 0.1253, 0.2553, 0.7802], ["Sc", 0.0104, 0.2128, 0.6772], ["O", 0.9691, 0.6309, 0.7971], ["O", 0.1264, 0.8915, 0.6446], ["O", 0.2369, 0.7221, 0.4909], ["Sc", 0.351, 0.6173, 0.7172], ["O", 0.022, 0.4014, 0.757], ["O", 0.7473, 0.034, 0.9435], ["O", 0.1957, 0.5824, 0.8534], ["O", 0.8391, 0.2148, 0.7852], ["Sc", 0.8459, 0.4171, 0.9046], ["Sc", 0.6259, 0.8874, 0.7482], ["O", 0.4604, 0.4691, 0.8423], ["O", 0.8409, 0.5605, 0.7194], ["Sc", 0.8946, 0.6654, 0.8552]]}, "definitions": "The barrier for holes is the channel's valence edge less the insulator's, and that for electrons is the insulator's conduction edge less the channel's. By our own rule, the glass's valence edge passes over one filled level for every 20 anions, which in oxides usually puts it 0.2 to 0.7 eV under the highest, and with nitrogen can put it further. Its conduction edge passes over up to as many empty levels that are spread over fewer than ten atoms.", "run_times": ["r²SCAN and HSE06 on the channel's crystal in our DFT code (8 atoms): 120 s on 16 vCPUs (Intel Xeon).", "melt, quench and vibrations of the glass with PET-MAD, 6 runs (105 atoms): 959 to 2,937 s each on 4 vCPUs (AMD EPYC, Intel Xeon).", "r²SCAN relaxation of the glass in our DFT code, 6 runs (105 atoms): 75 to 466 s each on 16 vCPUs (AMD EPYC, Intel Xeon).", "levels of the glass in our DFT code, once with HSE06 and twice with dielectric-dependent PBE0, 6 runs (105 atoms): 253 to 497 s each on 16 vCPUs (AMD EPYC).", "melt and quench of the insulator on the channel with PET-MAD, 10 runs (224 atoms): 526 to 924 s each on 16 vCPUs (Intel Xeon).", "r²SCAN relaxation of the stack in our DFT code, 10 runs (224 atoms): 149 to 356 s each on 16 vCPUs (AMD EPYC)."]}